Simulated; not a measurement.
{"material": "P4₂/nmc HfO₂(100), distorted by relaxation, on Pm-3m RuAl(110)", "what": "A dielectric film's permittivity, and the inverse capacitance of its ideal interface, calculated in r²SCAN+rVV10", "check_against_measurements": "The interface capacitance from this method failed its check against measurements, so it is only an ideal, abrupt interface's and shouldn't be taken for a real device's. On six measured capacitors it did worse than guessing, being about 60 m²/F too low for two of amorphous Al₂O₃, for which sapphire stood in, and from 7 too low to 9 too high for the others. The permittivities were far better than guessing, but also missed the bars that were set beforehand: the static one through a few crystals with soft modes, and the electronic one narrowly.", "cell": {"method": "Both lattices are from r²SCAN+rVV10 in VASP, and the electrode is strained to fit the film. This is the pair's smallest fit, whose faces needn't be those that would grow. The learned potential PET-MAD, with D3's dispersion, relaxed 32 placings and chose the endings and how the two lie. r²SCAN+rVV10 in our DFT code then relaxed the stack to 0.01 eV/Å, within any symmetry that it nearly had, and with the electrode's last 3 Å held where that potential left it. The DFT runs have no spin. It wasn't searched for unstable modes, and nothing tests whether the two would react.", "film": {"bulk_lattice_lengths_A": [3.564, 3.564, 5.152], "atoms": 78, "thickness_between_outer_atoms_A": 21.8, "plane_at_the_interface_before_relaxing": "2 Hf and 4 O"}, "electrode": {"bulk_lattice_lengths_A": [2.979, 2.979, 2.979], "atoms": 30, "thickness_between_outer_atoms_A": 8.8, "plane_at_the_interface_before_relaxing": "3 Ru and 3 Al", "strain_in_the_plane": "−0.1% and −2.3%"}, "shortest_distance_across": "1.88 Å, from the electrode's Al to the film's O"}, "warnings": ["Some of these results are doubtful; see the notes after them."], "definitions": "The permittivity is along the film's normal. For a film of thickness t, 1/C per area is t/(ε ε₀) plus this one interface's inverse capacitance, and a capacitor's other interface adds its own. t counts from where the film would begin if all its atoms had the density of its middle, and each Å by which that plane is moved into the film adds 11.29/ε m²/F. A negative value only means that the film acts thinner than t. The added oxide thickness is the same quantity in Å of SiO₂. The electrode's imperfect screening is included. A small part of that, the Fermi level's rise within its bands, was worked out from its levels outside the program. Here t counts from 1.07 Å above the electrode's highest atom. Our DFT code's own output counts t from the input's dielectric_boundary, midway between the two sides, and lacks that small part, so it prints another value.", "with_relaxed_ions": {"method": "r²SCAN+rVV10, on 5×4 k-points with 0.15 eV of Gaussian smearing. A charged sheet over the film draws in 3×10¹² electrons per cm², and the values come from a straight line through the potential's change in the film. The ions relax in its field, at 0 K, with the film free along its normal and in shear but clamped in its plane. Constant forces cancel those that the first relaxation left.", "program": "Our DFT code (PAW, 500 eV)", "known_error": "The permittivity was a median of 4% from measurements at room temperature, on 39 crystals, but four of the five measured above 30 came out 18 to 110% too high. The inverse capacitance failed its check, and in trials on about 40 stacks a thicker film, a tighter relaxation or an electrode's finer k-mesh moved it by up to 0.8 m²/F, but for one that then fell into another structure.", "warnings": ["Some of these results are doubtful; see the notes after them."], "why_null": "The film is too thin or uneven for one permittivity, which varies by 67% in its middle. The inverse capacitance's own estimated error is 1.3 m²/F.", "errors_from_the_lines_bend_and_any_leak_alone": {"permittivity": 40.0, "inverse_capacitance_m2_per_F": 1.0}, "static_permittivity": null, "inverse_interface_capacitance_m2_per_F": null, "added_oxide_thickness_A": null, "notes_on_the_results": {"warnings": ["The gate stack's results may be inaccurate because the permittivity varies by 66.6% near the middle of the film. Use a thicker film of one material.", "So high a permittivity rests on a soft mode, and is very sensitive to the lattice and the temperature."]}}, "with_frozen_ions": {"method": "r²SCAN+rVV10, on 5×4 k-points with 0.15 eV of Gaussian smearing. A charged sheet over the film draws in 3×10¹² electrons per cm², and the values come from a straight line through the potential's change in the film. The ions are frozen.", "program": "Our DFT code (PAW, 500 eV)", "known_error": "The permittivity was 5% too high on average, against 36 measured crystals. This inverse capacitance wasn't compared with measurements. A k-mesh twice as fine moved it by up to 0.3 m²/F on ten electrodes. VASP repeated it within 0.5 on five of the six stacks that had a value in both codes.", "errors_from_the_lines_bend_and_any_leak_alone": {"permittivity": 0.05, "inverse_capacitance_m2_per_F": 0.3}, "electronic_permittivity": 4.89, "inverse_interface_capacitance_m2_per_F": -0.2, "added_oxide_thickness_A": -0.1}, "bulk_crystal": {"method": "The dielectric response of the film's bulk crystal in r²SCAN+rVV10, along the film's normal, at 0 K and in a fixed cell", "program": "our DFT code", "known_error": "Against measurements, the electronic value was 5% too high on average (41 crystals). The static one was a median of 5% off (43), but up to 60% too high where a mode is soft, and over three times too high in rutile.", "warnings": ["Some of these results are doubtful; see the notes after them."], "pressure_at_this_lattice_GPa": 1.3, "static_permittivity": 89.9, "electronic_permittivity": 4.92, "notes_on_the_results": {"warnings": ["The static dielectric tensor may be off by 0.2% because a polar mode is soft. Rerun with .accuracy('high') and without any SCF tolerance, then compare the two tensors."]}}, "structure": {"about": "As relaxed above. The first 78 atoms are the film's.", "cell_in_the_plane_A": [[0.0, 5.152], [-7.128, 0.0]], "symbols": "Hf O O Hf O O Hf O O Hf O O Hf O O Hf O O Hf O O Hf O O Hf O O Hf O O Hf O O Hf O O Hf O O Hf O O Hf O O Hf O O Hf O O Hf O O Hf O O Hf O O Hf O O Hf O O Hf O O Hf O O Hf O O Hf O O Ru Al Ru Al Ru Al Ru Al Ru Al Ru Al Ru Al Ru Al Ru Al Ru Al Ru Al Ru Al Ru Al Ru Al Ru Al", "positions_A": "-3.59 1.50 38.06; -1.81 0.36 38.43; -1.81 2.78 38.36; -1.81 4.14 36.87; -3.59 0.11 36.61; -3.59 2.76 36.50; -3.59 2.20 34.47; -1.81 1.20 34.59; -1.81 3.73 34.75; -1.81 -0.28 33.03; -3.59 0.78 32.84; -3.59 3.40 32.86; -3.59 2.51 30.96; -1.81 1.51 31.01; -1.81 4.07 31.09; -1.81 -0.02 29.33; -3.58 1.03 29.25; -3.59 3.62 29.27; -3.59 2.62 27.45; -1.81 1.60 27.45; -1.81 4.18 27.49; -1.81 0.07 25.70; -3.61 1.10 25.69; -3.59 3.67 25.69; -3.59 2.64 23.91; -1.81 1.62 23.95; -1.83 4.19 23.90; -1.78 0.01 22.09; -3.54 1.07 22.13; -3.63 3.66 22.09; -3.54 2.53 20.41; -1.78 1.51 20.23; -1.75 4.10 20.34; -1.81 5.05 18.44; -3.67 0.97 18.55; -3.57 3.59 18.65; -3.57 2.41 16.94; -1.75 1.43 16.86; -2.15 4.04 16.66; -0.03 1.50 38.06; -5.37 0.36 38.43; -5.37 2.78 38.36; -5.37 4.14 36.87; -7.16 0.11 36.61; -0.03 2.76 36.50; -7.16 2.20 34.47; -5.37 1.20 34.60; -5.37 3.72 34.75; -5.37 -0.28 33.03; -0.03 0.78 32.84; -0.03 3.40 32.86; -0.03 2.51 30.96; -5.37 1.52 31.00; -5.38 4.08 31.09; -5.37 0.00 29.33; -0.03 1.03 29.25; -0.03 3.62 29.27; -0.02 2.62 27.45; -5.37 1.60 27.49; -5.38 4.17 27.49; -5.37 0.04 25.70; -0.01 1.10 25.69; -0.04 3.68 25.69; -0.02 2.63 23.92; -5.37 1.61 23.86; -5.36 4.19 23.91; -5.38 0.06 22.07; -0.06 1.09 22.12; -0.01 3.66 22.15; -0.02 2.61 20.38; -5.36 1.64 20.50; -5.51 4.20 20.27; -5.33 4.90 18.34; -7.03 0.94 18.51; -0.13 3.53 18.44; -7.00 2.25 16.86; -5.30 1.05 16.58; -5.33 3.60 16.76; -4.73 3.40 6.00; -4.73 0.82 6.03; -3.54 5.12 8.13; -5.92 4.26 8.10; -4.72 3.37 10.23; -4.70 0.78 10.23; -3.54 5.10 12.48; -5.90 4.23 12.29; -4.83 3.45 14.55; -4.76 0.88 14.63; -7.11 5.12 6.00; -7.11 2.54 6.03; -5.92 1.68 8.13; -1.17 0.83 8.10; -7.11 5.12 10.21; -7.11 2.55 10.23; -5.87 1.64 12.29; -1.19 0.87 12.31; -7.11 5.11 14.33; -7.12 2.55 14.11; -2.36 1.68 6.00; -2.36 4.26 6.03; -1.17 3.40 8.13; -3.54 2.54 8.10; -2.37 1.71 10.23; -2.39 4.30 10.23; -1.24 3.47 12.30; -3.54 2.52 12.45; -2.27 1.61 14.61; -2.35 4.20 14.80"}, "notes_on_the_results": {"warnings": ["In the film's middle, bonds have changed by 0.06 Å rms and the spacing by +0.5%. So it is no longer quite the named crystal."]}, "run_times": ["structure search with the learned potential PET-MAD and D3 (108 atoms): 240 s on 16 vCPUs (AMD EPYC).", "r²SCAN+rVV10 relaxation of the stack in our DFT code (108 atoms): 1,255 s on 16 vCPUs (AMD EPYC).", "r²SCAN+rVV10 gating of the stack with frozen ions in our DFT code (108 atoms): 751 s on 16 vCPUs (AMD EPYC).", "r²SCAN+rVV10 gating of the stack with relaxed ions in our DFT code (108 atoms): 4,024 s on 32 vCPUs (AMD EPYC).", "r²SCAN+rVV10 dielectric response of the bulk crystal in our DFT code (6 atoms): 34 s on 16 vCPUs (AMD EPYC)."]}